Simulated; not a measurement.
{"formula": "Sr4CaO5", "space_group": "I4/m", "property": "Seebeck coefficient against doping and temperature", "of": {"carriers": "holes"}, "method": {"name": "Boltzmann equation at a constant relaxation time, on HSE06's bands with spin–orbit coupling, as our own script fitted them to its levels and r²SCAN's", "program": "The DFT code and BoltzTraP2 26.3.1"}, "notes": ["BoltzTraP2 interpolated the bands from 302 k-points that symmetry leaves distinct, and misses further points near the edges by about 3 meV.", "Each mass is that of one parabolic band with as many holes and the same conductivity or Seebeck coefficient.", "The values without an axis are for grains of all orientations side by side.", "While one sign of carrier conducts, the coefficient depends on how the relaxation time changes with energy, and not on its length. The second set of values has scattering in proportion to the density of states, which in doped crystals missed measurements by more, nearly always falling short, and sometimes had the wrong sign.", "Doping only moves the Fermi level in the static crystal's bands, which is crude at 10²¹ per cm³. Phonon drag and polarons are left out, and whether the crystal can be so doped or so heated isn't calculated.", "The remaining notes are on the crystal's structure and ground state.", "The gap in r²SCAN is typically 20 to 30% too narrow, by our tests."], "caution": "Some of these results are doubtful; see the notes after them.", "structure": {"cell": {"a": 8.044, "c": 5.101}, "sites": [["Sr", "8h", 0.2021, 0.3995, 0], ["Ca", "2a", 0, 0, 0], ["O", "2b", 0, 0, 0.5], ["O", "8h", 0.0952, 0.7102, 0]], "relaxed_in": "r²SCAN", "starting_structure": "a calculated one from the Alexandria database"}, "values": {"net_doping_per_cm3": [1e+18, 1e+19, 1e+20, 1e+21], "seebeck_coefficient_microvolt_per_K": {"300 K": [668, 471, 285, 150], "600 K": [816, 618, 422, 239], "900 K": [878, 680, 482, 288]}, "seebeck_coefficient_with_scattering_by_density_of_states_microvolt_per_K": {"300 K": [560, 363, 175, 49], "600 K": [692, 494, 299, 129], "900 K": [774, 576, 379, 194]}, "seebeck_coefficient_by_axis_microvolt_per_K": {"a": {"300 K": [658, 461, 274, 140], "600 K": [801, 603, 407, 225], "900 K": [861, 663, 465, 272]}, "c": {"300 K": [690, 493, 306, 167], "600 K": [840, 642, 445, 259], "900 K": [900, 702, 504, 309]}}, "conductivity_over_relaxation_time_1e18_per_ohm_m_s": {"300 K": [0.018, 0.18, 1.8, 17], "600 K": [0.015, 0.15, 1.5, 14], "900 K": [0.012, 0.12, 1.2, 12]}, "conductivity_over_relaxation_time_by_axis_1e18_per_ohm_m_s": {"a": {"300 K": [0.019, 0.19, 1.8, 16], "600 K": [0.014, 0.14, 1.4, 13], "900 K": [0.011, 0.11, 1.1, 10]}, "c": {"300 K": [0.018, 0.18, 1.8, 18], "600 K": [0.017, 0.17, 1.7, 17], "900 K": [0.016, 0.16, 1.6, 16]}}, "fermi_level_below_the_valence_band_top_eV": {"300 K": [-0.13, -0.07, 0.0, 0.09], "600 K": [-0.33, -0.21, -0.09, 0.04], "900 K": [-0.58, -0.4, -0.22, -0.03]}, "conductivity_mass_in_electron_masses": {"300 K": [1.5, 1.5, 1.6, 1.7], "600 K": [1.9, 1.9, 1.9, 2.0], "900 K": [2.3, 2.3, 2.3, 2.3]}, "seebeck_mass_in_electron_masses": {"300 K": [3.9, 3.9, 4.2, 6.1], "600 K": [6.1, 6.1, 6.2, 6.7], "900 K": [6.5, 6.5, 6.6, 6.7]}, "highest_power_factor_over_relaxation_time_1e10_W_per_m_K2_s": {"300 K": 37, "600 K": 81, "900 K": 100}, "doping_at_that_power_factor_per_cm3": {"300 K": 1e+21, "600 K": 1e+21, "900 K": 1e+21}, "seebeck_coefficient_at_that_power_factor_microvolt_per_K": {"300 K": 150, "600 K": 239, "900 K": 288}, "gap_of_these_bands_eV": 4.86}, "ground_state": {"method": "r²SCAN", "program": "dft", "energy_above_hull_meV_per_atom": 20, "magnetic_order": "none"}, "notes_on_the_results": {"notes": ["The bands are r²SCAN's, corrected by a fit to HSE06's own levels at 39 k-points. Near the edges the fit misses a point that is left out of it by about 4 meV, on average.", "The bands have a gap of 4.86 eV, against a gap of 3.85 eV in r²SCAN with spin–orbit coupling.", "Within 0.3 eV of their top, the valence bands have maxima at Γ (one valley, shared by 2 bands), at Γ (one valley, 0.07 eV lower), at the zone-boundary point k = (0.5, 0.5, 0) (2 valleys, 0.09 eV lower), at the zone-boundary point k = (1, 0, 0) (one valley, 0.11 eV lower) and further off at other points. Here k is in the reciprocal axes of the conventional cell. Valleys with a barrier of under 15 meV between them count as one.", "The highest power factor is sought among the dopings of 10¹⁷ to 10²¹ per cm³ that give the coefficient the carriers' own sign, and leave the Fermi level within 0.5 eV of the gap. At 300, 600 and 900 K it is still rising at one of those limits."], "on_the_method": {"known_error": "In our only tests with gaps over 1 eV in r²SCAN, on three oxides and TiCoSb, whose gaps reach 2.2 eV, it fell short of all 14 measured coefficients, typically by a third."}}, "run_times": {"this_property": ["r²SCAN+SOC single point with band energies, 4 runs (10 atoms, 48 k-points): from 14 s (bands at 42 k-points) to 23 s (bands at 118 k-points) on 16 vCPUs (AMD EPYC), summing to 79 s.", "r²SCAN+SOC single point with band energies, 2 runs (10 atoms, 48 k-points): 13 s (bands at 4 k-points) and 17 s (bands at 9 k-points) on 4 vCPUs (AMD EPYC).", "Gaussian-process model of a hybrid's correction to the bands, 3 runs: 2 to 3 s each on 4 vCPUs, summing to 7 s.", "HSE06+SOC single point with band energies, 2 runs (10 atoms, 45 k-points, light settings): 71 s (bands at 18 k-points) and 83 s (bands at 12 k-points) on 16 vCPUs (AMD EPYC).", "BoltzTraP2, band interpolation and Boltzmann transport (10 atoms, 17 bands, 302 irreducible k-points): 10 s on 4 vCPUs (Intel Xeon).", "BoltzTraP2, band interpolation and search for valleys (10 atoms, 17 bands, 302 irreducible k-points): 4 s on 4 vCPUs (Intel Xeon).", "Together these used 66 vCPU-minutes."]}}